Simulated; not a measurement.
{"material": "P6₃/mmc Ru(0001) on Fddd TiSi₂(111)", "family": "joints between two conductors", "design": {"substrate": "TiSi2", "film": "Ru", "fit": 1}, "method": "One abrupt interface between two stoichiometric slabs in vacuum, at 0 K, with the film strained to the substrate. Indices are on the axes of each space group's standard setting. Each crystal was relaxed beforehand in r²SCAN+rVV10 in VASP. The learned potential PET-MAD ranked its faces and endings, and with D3 chose the arrangement, and but for magnetic metals and some other magnets set the film's thinning and inner displacements and each slab's far face, which DFT holds as they are. r²SCAN+rVV10 in our DFT code (PAW, 480 eV, dipole correction) relaxed up to 6 Å on each side of the interface, and the same atoms of each slab alone, for up to three pairs of endings. The values are those of the pair with the highest work of separation less the cost of its two cuts, which is the potential's less what the bare slabs gain in DFT.", "check_against_measurements": {"summary": "The works were compared with published values for 30 pairs. The 6 pairs of solid elements, whose values rest on estimated surface energies, were 0.27 J/m² off (root mean square), but the 24 of a metal on a carbide, nitride or boride, mostly measured as liquid drops and then raised by 28% (the median by which the solid metals' calculated surface energies exceed their liquids' measured surface tensions), were 1.3 J/m² too high on average, and their differences hardly beat predicting none (1.15 against 1.26 J/m²). The work functions of 41 faces, nearly all of elements, were 0.31 eV off, and 0.11 eV too low on average. Works between other compounds, and the distance, are unchecked. About a fifth of the library was added after this comparison: most of its magnets, ordered alloys and semimetals, every crystal of over 24 atoms, and those with Pr, Nd or a noble gas.", "properties": {"work of separation": {"bar": "missed, with an error in a change of 1.18 J/m², against a bar of 0.45 and 1.44 for predicting no change", "least_change_taken_as_resolved": "1.45 J/m²"}, "contact potential": {"bar": "missed, with an error in a change of 0.41 eV, against a bar of 0.30 and 0.82 for predicting no change", "least_change_taken_as_resolved": "0.45 eV"}}}, "warnings": ["Nothing tests how far the two crystals would react in time, or whether this interface could be grown. Other faces, endings or oxygen contents can give very different values."], "caution": "Some of these results are doubtful; see the notes after them.", "substrate": {"formula": "TiSi2", "space_group": "Fddd", "lattice_lengths_A": [4.777, 8.226, 8.508], "face": "(111)", "cells_in_the_ending": 1, "outer_planes_before_relaxing": "Si, Si at 0.9 Å, Ti at 1.3 Å, Ti at 2.2 Å (the cut goes through a plane of Si₂, and leaves it partly filled, with Si)", "on_the_relaxed_bare_face": "each element's outermost atom lies at a depth of 0.0 Å for Si and 1.0 Å for Ti", "bare_work_function_eV": 4.58}, "film": {"formula": "Ru", "space_group": "P6_3/mmc", "lattice_lengths_A": [2.699, 2.699, 4.267], "face": "(0001)", "cells_in_the_ending": 1, "outer_planes_before_relaxing": "Ru, Ru at 2.1 Å", "note": "The lattice lengths are the unstrained crystal's, and the bare levels the strained film's.", "bare_work_function_eV": 5.11}, "fit": "7 cells of Ru(0001) on 2 of TiSi₂(111), with [1-100] along [1-10], in 45.0 Å² and 90 atoms; the film is strained by +1.8% and +0.1% in the plane and −0.3% along its normal", "values": {"work_of_separation_J_per_m2": 4.23, "shortest_distance_across_A": 2.24, "contact_potential_eV": 0.53}, "standard_errors": {}, "definitions": {"work_of_separation_J_per_m2": "The energy to part the interface into two relaxed slabs, with the film still strained.", "shortest_distance_across_A": "The shortest distance between an atom of the substrate and one of the film.", "contact_potential_eV": "The film's work function less the substrate's, on the bare faces that join."}, "search": ["the learned potential PET-MAD, with D3's dispersion, relaxed 32 placings, and has a work of separation of 4.58 J/m² for this one", "TiSi₂ ends, before relaxing and in one cell of its face, in Si, Si at 0.9 Å, Ti at 1.3 Å, Ti at 2.2 Å (the cut goes through a plane of Si₂, and leaves it partly filled, with Si)", "Ru ends, before relaxing and in one cell of its face, in Ru, Ru at 2.1 Å"], "other_endings": [], "bonding": "shortest distance across 2.24 Å (Ru–Si, the film's atom first); contacts within 1.17 times their covalent radii and 0.7 Å of both atoms' shortest: Ru–Si 26.7 per nm² at 2.24–2.81 Å, Ru–Ti 11.1 per nm² at 2.77–3.04 Å", "structure": {"cell_A": [[4.756, 0.0, 0.0], [-2.357, 9.458, 0.0], [0.0, 0.0, 40.32]], "symbols": "Si Si Ti Ti Si Si Si Si Ti Ti Si Si Si Si Ti Ti Si Si Si Si Ti Ti Si Si Si Si Ti Ti Si Si Si Si Ti Ti Si Si Si Si Ti Ti Si Si Si Si Ti Ti Si Si Ru Ru Ru Ru Ru Ru Ru Ru Ru Ru Ru Ru Ru Ru Ru Ru Ru Ru Ru Ru Ru Ru Ru Ru Ru Ru Ru Ru Ru Ru Ru Ru Ru Ru Ru Ru Ru Ru Ru Ru Ru Ru", "substrate_atoms": 48, "positions_from_the_learned_potential_A": [[0.04, 8.7, 7.19], [0.13, 2.03, 7.77], [1.26, 4.31, 8.12], [2.44, 1.54, 8.92], [3.68, 3.76, 9.53], [0.09, 0.94, 10.26], [1.22, 3.17, 10.53], [2.37, 0.41, 11.5], [3.63, 2.58, 11.81], [1.24, 4.51, 12.72], [1.26, 1.99, 13.05], [3.64, 3.9, 13.97], [3.58, 1.4, 14.25], [1.2, 3.32, 15.18], [1.22, 0.79, 15.51], [3.55, 2.73, 16.42], [3.63, 0.2, 16.71], [1.17, 2.17, 17.69], [2.42, 4.33, 18.04], [3.38, 1.62, 18.8], [0.1, 3.8, 19.45], [0.81, 1.13, 20.11], [2.6, 3.06, 20.64], [2.99, 0.33, 20.96], [3.59, 3.97, 7.19], [1.33, 6.76, 7.77], [2.46, 9.04, 8.12], [-1.12, 6.27, 8.92], [0.12, 8.48, 9.53], [1.29, 5.67, 10.26], [2.42, 7.9, 10.53], [-1.18, 5.14, 11.5], [0.07, 7.31, 11.81], [2.44, 9.24, 12.72], [2.46, 6.72, 13.05], [0.08, 8.63, 13.97], [0.02, 6.13, 14.25], [2.4, 8.04, 15.18], [2.42, 5.52, 15.51], [0.06, 7.44, 16.43], [0.09, 4.87, 16.68], [2.5, 6.81, 17.67], [-1.23, 9.11, 17.94], [0.02, 6.19, 18.65], [1.23, 8.43, 19.08], [2.58, 5.69, 20.17], [-1.64, 8.17, 20.76], [0.3, 6.58, 20.87], [-1.88, 8.2, 33.13], [-1.08, 6.85, 31.08], [-1.87, 8.2, 28.94], [-1.07, 6.85, 26.83], [-1.89, 8.21, 24.74], [-1.13, 6.83, 22.66], [2.87, 5.5, 33.13], [3.67, 4.15, 31.08], [2.88, 5.5, 28.94], [3.67, 4.14, 26.83], [2.87, 5.48, 24.71], [3.68, 4.18, 22.5], [0.5, 6.85, 33.13], [1.3, 5.5, 31.08], [0.5, 6.85, 28.94], [1.29, 5.49, 26.83], [0.51, 6.84, 24.71], [1.3, 5.42, 22.63], [2.87, 2.8, 33.13], [3.67, 1.44, 31.08], [2.87, 2.8, 28.94], [3.66, 1.45, 26.82], [2.84, 2.84, 24.68], [3.75, 1.56, 22.68], [0.49, 4.15, 33.13], [1.29, 2.8, 31.08], [0.5, 4.15, 28.94], [1.3, 2.8, 26.84], [0.47, 4.13, 24.71], [1.24, 2.79, 22.57], [2.86, 0.09, 33.13], [1.3, 8.2, 31.08], [2.86, 0.1, 28.94], [1.3, 8.2, 26.84], [2.89, 0.09, 24.7], [1.32, 8.17, 22.55], [0.48, 1.45, 33.13], [1.29, 0.09, 31.08], [0.49, 1.45, 28.94], [1.3, 0.09, 26.84], [0.52, 1.45, 24.74], [1.27, 0.12, 22.63]], "relaxed_positions_A": [[0.04, 8.7, 7.19], [0.13, 2.03, 7.77], [1.26, 4.31, 8.12], [2.44, 1.54, 8.92], [3.68, 3.76, 9.53], [0.09, 0.94, 10.26], [1.22, 3.17, 10.53], [2.37, 0.41, 11.5], [3.63, 2.58, 11.81], [1.24, 4.51, 12.72], [1.26, 1.99, 13.05], [3.64, 3.9, 13.97], [3.58, 1.4, 14.25], [1.2, 3.32, 15.18], [1.22, 0.79, 15.51], [3.54, 2.73, 16.43], [3.62, 0.21, 16.74], [1.16, 2.18, 17.69], [2.41, 4.34, 18.05], [3.4, 1.61, 18.84], [0.08, 3.79, 19.44], [0.84, 1.13, 20.15], [2.61, 3.08, 20.67], [3.04, 0.32, 21.0], [3.59, 3.97, 7.19], [1.33, 6.76, 7.77], [2.46, 9.04, 8.12], [-1.12, 6.27, 8.92], [0.12, 8.48, 9.53], [1.29, 5.67, 10.26], [2.42, 7.9, 10.53], [-1.18, 5.14, 11.5], [0.07, 7.31, 11.81], [2.44, 9.24, 12.72], [2.46, 6.72, 13.05], [0.08, 8.63, 13.97], [0.02, 6.13, 14.25], [2.4, 8.04, 15.18], [2.42, 5.52, 15.51], [0.04, 7.45, 16.44], [0.07, 4.88, 16.67], [2.49, 6.82, 17.69], [-1.24, 9.13, 17.96], [0.03, 6.18, 18.65], [1.21, 8.41, 19.11], [2.57, 5.71, 20.19], [-1.62, 8.17, 20.76], [0.28, 6.47, 20.9], [-1.88, 8.19, 33.18], [-1.08, 6.84, 31.14], [-1.87, 8.19, 29.0], [-1.07, 6.84, 26.86], [-1.88, 8.2, 24.77], [-1.12, 6.82, 22.72], [2.87, 5.49, 33.18], [3.67, 4.14, 31.14], [2.88, 5.49, 29.0], [3.68, 4.13, 26.87], [2.88, 5.47, 24.77], [3.69, 4.17, 22.57], [0.5, 6.84, 33.18], [1.3, 5.49, 31.14], [0.5, 6.84, 29.0], [1.3, 5.49, 26.87], [0.53, 6.83, 24.75], [1.34, 5.42, 22.69], [2.86, 2.79, 33.18], [3.67, 1.43, 31.14], [2.87, 2.79, 29.0], [3.67, 1.44, 26.86], [2.86, 2.83, 24.75], [3.77, 1.55, 22.72], [0.49, 4.14, 33.18], [1.29, 2.78, 31.14], [0.49, 4.14, 29.0], [1.3, 2.79, 26.87], [0.48, 4.13, 24.77], [1.25, 2.78, 22.64], [2.86, 0.08, 33.18], [1.3, 8.19, 31.14], [2.86, 0.08, 29.0], [1.32, 8.19, 26.86], [2.89, 0.09, 24.74], [1.32, 8.14, 22.59], [0.48, 1.43, 33.18], [1.29, 0.08, 31.14], [0.49, 1.43, 29.0], [1.3, 0.08, 26.88], [0.52, 1.44, 24.78], [1.28, 0.11, 22.69]], "largest_force_eV_per_A": 0.031}, "notes_on_the_results": {"warnings": ["The joined cell has rearranged, moving an atom of Si in TiSi₂ by 1.5 Å, and another search could end elsewhere."]}, "run_times": ["structure search with the learned potential PET-MAD and D3 (90 atoms): 145 s on 16 vCPUs (AMD EPYC).", "r²SCAN+rVV10 relaxation of a slab in our DFT code, 3 runs (42 to 90 atoms): 35 to 126 s each on 16 vCPUs (AMD EPYC).", "r²SCAN+rVV10 single point of a slab in our DFT code, 3 runs (42 to 90 atoms): 38 to 144 s each on 16 vCPUs (AMD EPYC)."]}